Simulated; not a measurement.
{"formula": "Ba3CrZr2O9", "space_group": "C2/m", "property": "altermagnetism and spin splitting", "method": {"name": "r²SCAN+U (U = 1 eV on Cr)", "program": "dft", "known_error": "Its classing of a given order agreed with a second analysis for all 137 antiferromagnets in our tests, so it is as sure as the calculated order and structure."}, "notes": ["The remaining notes are on the crystal's structure and ground state.", "r²SCAN+U can choose the wrong magnetic order, or give one to a crystal that really has none.", "With a U, an order of the d orbitals can distort a crystal far more than it really does."], "structure": {"cell": {"a": 10.088, "b": 5.779, "c": 7.115, "beta": 90.6}, "sites": [["Ba", "2a", 0, 0, 0], ["Ba", "4i", 0.3329, 0, 0.6635], ["Cr", "2c", 0, 0, 0.5], ["Zr", "4i", 0.3328, 0, 0.1752], ["O", "2b", 0, 0.5, 0], ["O", "4e", 0.25, 0.25, 0], ["O", "4i", 0.1642, 0, 0.3407], ["O", "8j", 0.0775, 0.2366, 0.6567]], "relaxed_in": "r²SCAN+U (U = 1 eV on Cr)", "starting_structure": "a calculated one from the Alexandria database"}, "values": {"is_altermagnet": false, "largest_spin_moment_within_a_sphere_μB": 1.71}, "ground_state": {"method": "r²SCAN+U", "program": "dft", "energy_above_hull_meV_per_atom": 34, "magnetic_order": "antiferromagnetic"}, "notes_on_the_results": {"notes": ["In the calculated order, spins are parallel out to 5.78 Å, and opposed in all of the Cr–Cr pairs at 5.81 Å and in all at 7.11 Å. The real crystal's pattern can be another.", "It isn't an altermagnet, since a translation takes one spin's atoms to the other's, which makes the two spins' bands the same at every k-point. None of the orders that were searched is one.", "The remaining notes are on the crystal's structure and ground state.", "The crystal's relaxation began in space group P-3m1 with 15 atoms in the primitive cell, and didn't keep that symmetry.", "In our tests on oxides of tetravalent or pentavalent Cr, so narrow a gap in r²SCAN with a U was typically a quarter of HSE06's. So it may be several times too narrow, though the only one that we could set against measurement was too wide."]}}